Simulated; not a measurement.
{"formula": "LaSnF7", "space_group": "P2_1/c", "property": "phonon spectrum", "method": {"name": "harmonic phonons by finite displacements in r²SCAN", "program": "The DFT code for the forces and phonopy 4.13 for the interpolation, with our own scripts for the force constants and sums", "known_error": "In our tests of r²SCAN on insulators without moments, the highest optical frequency at Γ, without any longitudinal shift, was typically 1.3% from the measured one (91 crystals) and the entropy at 298 K 1.2% (62), with nine in ten within about 6 and 4%, but one soft polar mode was 30% too low."}, "notes": ["The force constants are from frozen waves at 8 distinct wavevectors, on a superlattice that is at least 11 Å across.", "The LO–TO splitting is from Born charges and ε∞ found by perturbation theory with r²SCAN.", "The sums over the modes are given whether or not the crystal survives to each temperature, and leave out anharmonicity and thermal expansion.", "An instability between the calculated wavevectors could be missed, as could a weak one to a uniform strain.", "The Debye temperature is that of a Debye spectrum with the same mean frequency, and can lie far from the usual one, which rests on the sound waves.", "The dispersion's lines are in the reciprocal axes of the conventional cell, and run from Γ up to the wave that doubles the primitive cell. A point with * is interpolated, which is least sure for the lowest branches, and can make a real mode imaginary. At ζ = 0 the longitudinal modes have their shift for that direction. Only the lowest and the highest modes are listed, and … stands for the rest.", "Wavevectors q are in the reciprocal axes of the conventional cell.", "The values leave out spin–orbit coupling.", "The remaining notes are on the crystal's structure and ground state.", "The gap of a halide in r²SCAN is typically 25 to 35% too narrow, by our tests."], "structure": {"cell": {"a": 9.32, "b": 5.746, "c": 12.536, "beta": 118.23}, "sites": [["La", "4e", 0.1889, 0.2409, 0.2645], ["Sn", "4e", 0.2734, 0.7446, 0.0424], ["F", "4e", 0.0342, 0.7387, 0.9484], ["F", "4e", 0.037, 0.6008, 0.7313], ["F", "4e", 0.2592, 0.5523, 0.1678], ["F", "4e", 0.2697, 0.0219, 0.1335], ["F", "4e", 0.2833, 0.0414, 0.4585], ["F", "4e", 0.2878, 0.5571, 0.4196], ["F", "4e", 0.4876, 0.2344, 0.363]], "relaxed_in": "r²SCAN", "starting_structure": "a calculated one from the Materials Project"}, "values": {"has_imaginary_modes": false, "highest_frequency_cm-1": 632, "optical_frequencies_at_gamma_cm-1": [52, 60, 62, 62, 67, 68, 77, 78, 80, 82, 82, 84, 89, 99, 99, 103, 104, 106, 108, 114, 125, 125, 127, 127, 131, 131, 133, 133, 134, 135, 139, 145, 146, 149, 155, 155, 156, 163, 167, 169, 170, 172, 173, 175, 180, 181, 182, 184, 197, 204, 208, 213, 225, 226, 227, 235, 237, 238, 240, 242, 243, 245, 246, 251, 251, 255, 257, 262, 266, 266, 269, 271, 276, 281, 282, 285, 300, 330, 331, 385, 399, 455, 460, 461, 462, 464, 465, 469, 537, 538, 538, 538, 539, 543, 544, 544, 548, 552, 563, 601, 602, 609, 615, 621, 632], "frequencies_at_zone_boundary_cm-1": {"q = (1/2, 0, 0)": [30, 34, 45, 49, 55, 56, 60, 74, 76, 77, 79, 83, 85, 86, 87, 91, 92, 96, 99, 100, 108, 109, 110, 112, 120, 121, 122, 127, 131, 132, 133, 136, 138, 146, 146, 148, 149, 151, 154, 162, 162, 165, 166, 168, 169, 175, 178, 184, 187, 189, 192, 194, 211, 213, 213, 222, 225, 231, 233, 235, 243, 244, 246, 248, 248, 249, 251, 254, 255, 258, 260, 267, 269, 269, 276, 277, 283, 286, 286, 288, 331, 331, 398, 412, 461, 461, 461, 461, 474, 476, 486, 488, 539, 539, 540, 540, 543, 543, 549, 551, 598, 602, 603, 604, 614, 614, 618, 621], "q = (1/2, 1/2, 0)": [36, 36, 56, 56, 62, 62, 73, 73, 76, 76, 84, 84, 88, 88, 95, 95, 97, 97, 105, 105, 111, 111, 118, 118, 120, 120, 124, 124, 134, 134, 135, 135, 141, 141, 145, 145, 150, 150, 158, 158, 161, 161, 166, 166, 174, 174, 176, 176, 182, 182, 186, 186, 211, 211, 217, 217, 223, 223, 234, 234, 238, 238, 244, 244, 246, 246, 255, 255, 259, 259, 266, 266, 269, 269, 277, 277, 284, 284, 304, 304, 364, 364, 373, 373, 458, 458, 462, 462, 467, 467, 538, 538, 539, 539, 541, 541, 545, 545, 549, 549, 556, 556, 603, 603, 604, 604, 624, 624], "q = (0, 0, 1/2)": [41, 41, 49, 49, 53, 53, 65, 65, 72, 72, 74, 74, 80, 80, 87, 87, 92, 92, 105, 105, 110, 110, 115, 115, 120, 120, 124, 124, 132, 132, 139, 139, 141, 141, 146, 146, 150, 150, 155, 155, 163, 163, 172, 172, 176, 176, 179, 179, 186, 186, 204, 204, 212, 212, 220, 220, 231, 231, 236, 236, 240, 240, 241, 241, 248, 248, 251, 251, 252, 252, 261, 261, 272, 272, 276, 276, 289, 289, 293, 293, 330, 330, 391, 391, 459, 459, 461, 461, 463, 463, 498, 498, 539, 539, 540, 540, 543, 543, 545, 545, 598, 598, 605, 605, 612, 612, 630, 630], "q = (1/2, 0, 1/2)": [50, 50, 52, 52, 62, 62, 66, 66, 70, 70, 75, 75, 82, 82, 84, 84, 91, 91, 103, 103, 108, 108, 114, 114, 121, 121, 127, 127, 130, 130, 133, 133, 141, 141, 150, 150, 150, 150, 158, 158, 163, 163, 170, 170, 172, 172, 179, 179, 184, 184, 188, 188, 213, 213, 221, 221, 232, 232, 236, 236, 239, 239, 244, 244, 246, 246, 255, 255, 259, 259, 262, 262, 270, 270, 276, 276, 282, 282, 290, 290, 331, 331, 410, 410, 460, 460, 461, 461, 465, 465, 492, 492, 539, 539, 540, 540, 545, 545, 547, 547, 599, 599, 604, 604, 613, 613, 624, 624], "q = (1/2, 1/2, 1/2)": [51, 51, 55, 55, 66, 66, 73, 73, 77, 77, 82, 82, 86, 86, 86, 86, 99, 99, 108, 108, 110, 110, 118, 118, 121, 121, 126, 126, 130, 130, 134, 134, 139, 139, 141, 141, 157, 157, 158, 158, 164, 164, 164, 164, 172, 172, 175, 175, 184, 184, 187, 187, 210, 210, 217, 217, 226, 226, 230, 230, 240, 240, 240, 240, 246, 246, 254, 254, 260, 260, 263, 263, 273, 273, 279, 279, 293, 293, 296, 296, 367, 367, 368, 368, 459, 459, 462, 462, 494, 494, 494, 494, 541, 541, 541, 541, 543, 543, 544, 544, 597, 597, 597, 597, 608, 608, 608, 608], "q = (0, 1/2, 0)": [52, 52, 60, 60, 64, 64, 77, 77, 78, 78, 85, 85, 88, 88, 93, 93, 100, 100, 105, 105, 109, 109, 112, 112, 117, 117, 122, 122, 127, 127, 136, 136, 141, 141, 145, 145, 154, 154, 159, 159, 162, 162, 168, 168, 173, 173, 178, 178, 182, 182, 187, 187, 210, 210, 218, 218, 226, 226, 233, 233, 235, 235, 239, 239, 246, 246, 253, 253, 259, 259, 262, 262, 276, 276, 282, 282, 288, 288, 294, 294, 365, 365, 373, 373, 462, 462, 465, 465, 474, 474, 503, 503, 539, 539, 543, 543, 545, 545, 550, 550, 590, 590, 602, 602, 603, 603, 611, 611], "q = (0, 1/2, 1/2)": [60, 60, 63, 63, 66, 66, 74, 74, 77, 77, 79, 79, 86, 86, 89, 89, 104, 104, 105, 105, 107, 107, 114, 114, 123, 123, 123, 123, 128, 128, 132, 132, 141, 141, 145, 145, 153, 153, 154, 154, 165, 165, 165, 165, 175, 175, 177, 177, 183, 183, 184, 184, 210, 210, 219, 219, 229, 229, 230, 230, 233, 233, 237, 237, 246, 246, 254, 254, 259, 259, 268, 268, 279, 279, 280, 280, 288, 288, 291, 291, 368, 368, 369, 369, 462, 462, 463, 463, 489, 489, 492, 492, 541, 541, 542, 542, 546, 546, 547, 547, 598, 598, 599, 599, 605, 605, 606, 606]}, "dispersion_cm-1": {"(ζ, 0, 0)": {"ζ = 0": [0, 0, 0, 52, 59, 62, 62, 67, 68, 77, 78, 80, 82, 82, 84, 92, 99, "…", 609, 615, 621, 626, 632], "ζ = 1/4*": [17, 20, 46, 54, 56, 61, 62, 66, 71, 73, 78, 78, 81, 82, 89, "…", 607, 613, 617, 623, 627], "ζ = 1/2": [30, 34, 45, 49, 55, 56, 60, 74, 76, 77, 79, 83, 85, 86, 87, "…", 604, 614, 614, 618, 621]}, "(0, ζ, 0)": {"ζ = 0": [0, 0, 0, 52, 59, 62, 63, 67, 68, 77, 78, 80, 82, 82, 84, 89, 99, "…", 609, 615, 617, 621, 632], "ζ = 1/4*": [31, 47, 52, 56, 61, 66, 69, 71, 73, 76, 84, 86, 86, 88, 89, "…", 605, 608, 609, 615, 618], "ζ = 1/2": [52, 52, 60, 60, 64, 64, 77, 77, 78, 78, 85, 85, 88, 88, 93, 93, 100, 100, 105, 105, 109, 109, 112, 112, 117, 117, 122, 122, 127, 127, "…", 550, 550, 590, 590, 602, 602, 603, 603, 611, 611]}, "(0, 0, ζ)": {"ζ = 0": [0, 0, 0, 52, 59, 62, 62, 67, 68, 77, 78, 80, 82, 82, 84, 89, 99, "…", 609, 615, 621, 628, 632], "ζ = 1/4*": [22, 25, 30, 52, 60, 62, 64, 68, 69, 70, 75, 78, 82, 84, 84, "…", 610, 614, 617, 628, 631], "ζ = 1/2": [41, 41, 49, 49, 53, 53, 65, 65, 72, 72, 74, 74, 80, 80, 87, 87, 92, 92, 105, 105, 110, 110, 115, 115, 120, 120, 124, 124, 132, 132, "…", 545, 545, 598, 598, 605, 605, 612, 612, 630, 630]}}, "density_of_states": {"bin_width_cm-1": 40, "percent_of_modes": [1, 9, 13, 14, 11, 10, 12, 4, 1, 2, 0, 5, 2, 8, 2, 6]}, "mean_frequency_cm-1": 257, "mean_frequency_by_element_cm-1": {"La": 146, "Sn": 227, "F": 277}, "debye_temperature_of_the_mean_frequency_K": 494, "widest_gap_cm-1": 40, "branch_groups": [{"branches": 80, "range_cm-1": [0, 304], "kinetic_energy_percent": {"F": 73, "La": 15, "Sn": 12}}, {"branches": 4, "range_cm-1": [330, 415], "kinetic_energy_percent": {"F": 95}}, {"branches": 24, "range_cm-1": [455, 632], "kinetic_energy_percent": {"F": 91}}], "zero_point_energy_meV_per_atom": 47.8, "vibrational_free_energy_meV_per_atom": {"50 K": 47, "100 K": 44, "200 K": 30, "298 K": 6, "600 K": -107, "1000 K": -314}, "vibrational_entropy_J_per_K_mol_atoms": {"50 K": 2.7, "100 K": 8.7, "200 K": 19.3, "298 K": 27.3, "600 K": 43.3, "1000 K": 55.7}, "isochoric_heat_capacity_J_per_K_mol_atoms": {"50 K": 5.4, "100 K": 12.0, "200 K": 18.5, "298 K": 21.3, "600 K": 23.9, "1000 K": 24.5}, "isochoric_specific_heat_at_298_K_J_per_g_K": 0.491, "mean_on_site_force_constant_N_per_m": {"La": 227, "Sn": 572, "F": 119}, "rms_displacement_along_one_axis_at_298_K_Å": {"La": 0.084, "Sn": 0.084, "F": 0.138}, "rms_displacement_along_one_axis_at_0_K_Å": {"La": 0.034, "Sn": 0.034, "F": 0.07}, "rms_displacement_by_axis_at_298_K_Å": {"La": {"a": 0.08, "b": 0.087, "c": 0.085}, "Sn": {"a": 0.086, "b": 0.088, "c": 0.081}, "F": {"a": 0.137, "b": 0.144, "c": 0.137}}}, "ground_state": {"method": "r²SCAN", "program": "dft", "energy_above_hull_meV_per_atom": 0, "magnetic_order": "none"}, "notes_on_the_results": {"notes": ["The optical frequencies at Γ are without the shift of the longitudinal modes, which takes none above the highest.", "The zone's boundary is listed only where a wave doubles the cell. The softest mode there has 38% of its kinetic energy on La, 32% on F and 30% on Sn, and moves the atoms mostly along b."]}, "run_times": {"this_property": ["r²SCAN single point, 247 runs: from 19 s (36 atoms, 32 k-points) to 97 s (72 atoms, 16 k-points) on 16 vCPUs, summing to 3.1 h.", "r²SCAN DFPT permittivity and Born charges with their ground state (36 atoms, 18 k-points, further k-points of its own for the field's response): 30 s on 16 vCPUs (AMD EPYC).", "phonopy, phonon spectrum and thermal properties from given force constants (36 atoms): 11 s on 4 vCPUs (AMD EPYC).", "phonopy, phonon density of states from given force constants (36 atoms): 4 s on 4 vCPUs (AMD EPYC).", "phonopy, phonon dispersion from given force constants (36 atoms): 2 s on 4 vCPUs (AMD EPYC).", "Together these used 49 vCPU-hours."]}}